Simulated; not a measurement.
{"formula": "AmSb5O12", "space_group": "R-3m", "property": "Mössbauer parameters", "of": {"nucleus": "121Sb"}, "method": {"name": "r²SCAN", "program": "dft", "known_error": "In our tests its isomer shifts missed 16 measured ones by 0.5 mm/s on average, and its quadrupole couplings missed 83 measured ones of various elements, three of them Sb's, by 10% in the median."}, "notes": ["The parameters are for atoms at rest. Velocities are for the γ ray of 37.13 keV. The coupling is eQVzz, for the ground level's tabulated quadrupole moment Q of −543 mb (Stone, IAEA, INDC(NDS)-0833, 2021). A site's number counts its element's sites in the structure's order.", "The hyperfine field rests on the calculated magnetic order, leaves out its orbital and dipolar parts, and isn't given as a value. At Sb in Pd₂MnSb it was 15% too large (Phys. Rev. C 13, OSTI 7362589).", "The isomer shift is against InSb, from the density at the nucleus by a straight line that is fitted to the measured shifts of 16 sites. In our tests that line put InSb itself at +0.47 mm/s, and not at zero. How well it ranks similar crystals hasn't been tested.", "Spin–orbit coupling is left out, which can move the gradients at and beside Am and Sb. In our tests it moved some heavy elements' by next to nothing, and Bi's in Bi₂Se₃ by over half.", "The gradients are those of the magnetic state, whose order, uneven filling of the orbitals or slight distortion can give a site a gradient or an asymmetry that the structure's symmetry forbids.", "Where the asymmetry is near 1, the signs and Vzz's axis say little.", "A range runs over a site's atoms, which the magnetic state makes differ.", "The remaining notes are on the crystal's structure and ground state.", "Nearly all the compounds of Am from which the hull is built are copies of like elements' compounds, so a missing competing phase is likelier than usual.", "A partly filled 5f shell has several states in r²SCAN, and a calculation can end in one that is up to 0.1 eV per atom above the lowest, with another gap and another ranking of the magnetic orders. In our tests against measurement, r²SCAN bound trivalent americium too weakly, by about 0.8 eV for each Am atom, and tetravalent by 0.4. So it can make americium divalent where it really isn't.", "The ground state's moments on americium are the spins alone, without the orbital moments that spin–orbit coupling brings. In trivalent americium, the usual kind, the orbital moment cancels the spin, so americium may really have no moment.", "r²SCAN puts the filled 5f levels of americium too high and the empty ones too low, so the real gap may be much wider than r²SCAN's, as it was by 1.5 to 2 eV in our tests of three dioxides.", "With spin–orbit coupling a gap in r²SCAN is usually too narrow, so it needn't be nearer the real one than the gap without.", "r²SCAN can choose the wrong magnetic order, or give one to a crystal that really has none."], "caution": "The crystal's structure or ground state is in some doubt; see the notes after the results.", "values": {"sites": {"Sb1": {"isomer_shift_mm_per_s": -4.02, "quadrupole_coupling_mm_per_s": 17.01, "Vzz_1e21_V_per_m2": -38.8, "asymmetry": 0.01, "Vzz_axis": "along c", "contact_hyperfine_field_T": null}, "Sb2": {"isomer_shift_mm_per_s": {"from": 8.33, "to": 8.36}, "quadrupole_coupling_mm_per_s": {"from": -1.79, "to": 1.63}, "Vzz_1e21_V_per_m2": {"from": -3.71, "to": 4.08}, "asymmetry": {"from": 0.8, "to": 0.9}, "contact_hyperfine_field_T": null}}, "mean_isomer_shift_mm_per_s": 3.4}, "structure": {"cell": {"a": 7.304, "c": 16.26}, "sites": [["Am", "3a", 0, 0, 0], ["Sb", "6c", 0, 0, 0.3505], ["Sb", "9d", 0.5, 0, 0.5], ["O", "18h", 0.1242, 0.8758, 0.1322], ["O", "18h", 0.1316, 0.8684, 0.7151]], "relaxed_in": "r²SCAN", "starting_structure": "a guess, made by putting other elements into another crystal's structure, with its cell estimated from like compounds, by learned potentials and a fit to DFT's volumes"}, "ground_state": {"method": "r²SCAN", "program": "dft", "energy_above_hull_meV_per_atom": 11, "magnetic_order": "ferromagnetic", "kind_of_order_is_decided_in_this_method": false}, "notes_on_the_results": {"notes": ["At Sb1 the calculation gives a contact hyperfine field of −0.1 T, counted as positive along the crystal's net spin moment.", "At Sb2 the calculation gives a contact hyperfine field of +2.9 to +3.1 T, counted as positive along the crystal's net spin moment.", "By Löwdin's projections, Sb1's valence shell holds 1.69 s and 1.79 p electrons, of which the p orbital along the axis of Vzz holds 0.84 electrons, and the two across it 0.48 each on average; Sb2's valence shell holds 0.97 s and 1.77 p electrons, of which the p orbital along the axis of Vzz holds 0.58 electrons, and the two across it 0.59 each on average. These counts move charge from anions to cations, so they compare only between sites with like neighbours, and to about 0.03 electron. In our tests such counts followed large changes of a gradient, but not always those of about 10%. In a few test crystals an s electron was worth about −19 mm/s of shift, and a p electron +1.", "The remaining notes are on the crystal's structure and ground state.", "The magnetic order is undecided, since the lowest states are too close to rank with confidence.", "A distortion to a lower symmetry strains the crystal by up to 0.3% and shifts atoms by up to 0.05 Å, which is averaged out in the structure that is given."]}, "run_times": {"this_property": ["r²SCAN single point with electric field gradients (36 atoms, 90 k-points, spin-polarised): 1.9 min on 16 vCPUs (Intel Xeon).", "r²SCAN single point (36 atoms, 90 k-points, spin-polarised): 2.7 min on 16 vCPUs (Intel Xeon).", "Together these used 74 vCPU-minutes."]}}